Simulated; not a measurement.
{"formula": "CsRbS2", "space_group": "Pnma", "property": "electric field gradients and quadrupole couplings", "method": {"name": "r²SCAN+rVV10", "program": "our DFT code", "known_error": "In our tests on 74 crystals, 83 quadrupole couplings of various elements lay typically 10% from the measured ones, and within 25% four times in five, though small ones can be far off."}, "notes": ["The gradients are for atoms at rest. Vzz is the tensor's principal value of largest size. A coupling is the size of eQVzz/h, for the isotope's tabulated quadrupole moment Q (Stone, IAEA, INDC(NDS)-0833, 2021).", "The remaining notes are on the crystal's structure and ground state.", "The gap in r²SCAN+rVV10 is typically 20 to 30% too narrow, by our tests."], "structure": {"cell": {"a": 9.062, "b": 6.254, "c": 10.283}, "sites": [["Cs", "4c", 0.0588, 0.25, 0.1452], ["Rb", "4c", 0.1058, 0.25, 0.6095], ["S", "8d", 0.2384, 0.5802, 0.3802]], "relaxed_in": "r²SCAN+rVV10", "starting_structure": "a guess, made by putting other elements into another crystal's structure, and relaxing or resizing it with learned potentials"}, "values": {"sites": {"Cs": {"Vzz_1e21_V_per_m2": 1.57, "asymmetry": 0.25, "isotope": "133Cs", "quadrupole_coupling_size_MHz": 0.13, "highest_NQR_line_MHz": 0.028}, "Rb": {"Vzz_1e21_V_per_m2": -1.0, "asymmetry": 0.3, "Vzz_axis": "at 25° to its shortest bond (to S)", "isotope": "87Rb", "quadrupole_coupling_size_MHz": 3.22, "highest_NQR_line_MHz": 1.63}, "S": {"Vzz_1e21_V_per_m2": 28.0, "asymmetry": 0.0, "isotope": "33S", "quadrupole_coupling_size_MHz": 46.9, "highest_NQR_line_MHz": 23.5}}}, "ground_state": {"method": "r²SCAN+rVV10", "program": "our DFT code", "energy_above_hull_meV_per_atom": 3, "magnetic_order": "none"}, "notes_on_the_results": {"notes": ["The remaining notes are on the crystal's structure and ground state.", "An estimate puts this formula's other structure higher. It rests on a stored DFT result in VASP's r²SCAN+rVV10, shifted by a fit to the scale of our DFT code's r²SCAN+rVV10. Only the shift depends on a structure that a learned potential relaxed."]}, "run_times": {"this_property": ["Our DFT code, r²SCAN+rVV10 single point with electric field gradients (16 atoms, 72 k-points): 12 s on 16 vCPUs (AMD EPYC)."]}}